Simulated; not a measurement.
{"formula": "BaCaAl", "space_group": "I4mm", "property": "magnetic ground state among collinear orders", "method": {"name": "r²SCAN", "program": "dft", "known_error": "On metals with no moment on V to Ni or in an f shell in our tests, it told rightly whether a magnet has a net moment or is an antiferromagnet in 4 of 7, gave moments to 7 of 18 that have no magnetic order, and made weak magnets' moments several times too large. Its competing phases and elements may have used any of our builds. Put on one zero, their energies agreed within 0.13 meV per atom in nine of ten, but about one magnetic run in fifty ended in another state."}, "notes": ["The moments are spins alone, and a site's is that within a sphere whose radius is about 0.4 of its atom's shortest bond."], "caution": "Some of these results are doubtful; see the notes after them.", "structure": {"cell": {"a": 3.94, "c": 14.602}, "sites": [["Ba", "2a", 0, 0, 0], ["Ca", "2a", 0, 0, 0.2636], ["Al", "2a", 0, 0, 0.6531]], "relaxed_in": "r²SCAN", "starting_structure": "a calculated one from the Alexandria database"}, "values": {"magnetic_order": "antiferromagnetic", "kind_of_order_is_decided_in_this_method": true, "net_moment_μB_per_formula_unit": 0.0, "site_moments_μB": {"Ca": [0.04, -0.04], "Al": [0.1, -0.1]}, "list_of_orders": [{"order": "the ground state's order", "energy_meV_per_magnetic_atom": -13.1}, {"order": "parallel spins", "energy_meV_per_magnetic_atom": 0}, {"order": "no moments", "energy_meV_per_magnetic_atom": 23}]}, "ground_state": {"method": "r²SCAN", "program": "dft", "energy_above_hull_meV_per_atom": 75}, "notes_on_the_results": {"notes": ["By their coarse meshes of k-points, the list's energies can be several meV off.", "Spins are opposed in all of the Al–Al pairs at 3.94 Å and in none at 5.57 Å. The spins form alternating (110) layers, 2.8 Å apart. Only some starts reach its moments, and DFT often gives such a metal moments that the real one lacks, so this one's may not be real.", "This is the lowest state found from five collinear starts. The list's distances and energies, per Al, are from rougher runs with fewer k-points, on the structure relaxed from parallel spins. With the two compared states relaxed and with the full k-points, this state lies 12.3 meV per Al below parallel spins. Most of the moment lies outside the spheres of the atoms that count as magnetic, so these energies aren't couplings between those atoms' spins."]}}